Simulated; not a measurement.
{"formula": "Ag3PdF6", "space_group": "Fmmm", "property": "refractive index and optical absorption", "method": {"name": "r²SCAN by independent particles, moved to HSE06's gap, without excitons, local fields, phonons or spin–orbit coupling", "program": "dft", "known_error": "We have no test on magnets, and in our tests on 54 other crystals with direct gaps over 1.2 eV, it missed the refractive index measured below the gap by 3% on average."}, "notes": ["The onsets share the error of HSE06's gap. In our one test on a magnet of a 4d or 5d metal HSE06's gap was about 2 eV wider than the measured one, and in 44 magnetic insulators of 3d metals it missed by 0.7 eV on average.", "The remaining notes are on the crystal's structure and ground state.", "r²SCAN can choose the wrong magnetic order, or give one to a crystal that really has none."], "caution": "Some of these results are doubtful; see the notes after them.", "structure": {"cell": {"a": 6.893, "b": 8.18, "c": 10.862}, "sites": [["Ag", "4a", 0, 0, 0], ["Ag", "8f", 0.25, 0.25, 0.25], ["Pd", "4b", 0, 0, 0.5], ["F", "8h", 0, 0.263, 0], ["F", "16n", 0.2181, 0, 0.3655]], "relaxed_in": "r²SCAN", "starting_structure": "a calculated one from the Alexandria database"}, "values": {"refractive_index_at_long_wavelengths": 2.19, "electronic_permittivity": 5.05, "refractive_index_at_589_nm": 2.53, "refractive_index_at_589_nm_by_polarisation": {"along a": 1.98, "along b": 3.72, "along c": 1.89}, "birefringence_at_long_wavelengths": 1.064, "birefringence_at_589_nm": 1.824, "abbe_number": null, "onset_of_direct_absorption_at_1_per_μm_eV": 1.92, "onset_above_band_gap_eV": 0.16, "onset_of_direct_absorption_at_10_per_μm_eV": 1.98, "direct_absorption_at_589_nm_per_μm": 39, "efficiency_of_an_ideal_solar_cell_0.5_μm_thick_by_direct_absorption_percent": 22.5}, "ground_state": {"method": "r²SCAN", "program": "dft", "energy_above_hull_meV_per_atom": 66, "magnetic_order": "antiferromagnetic"}, "notes_on_the_results": {"notes": ["Every transition is moved up by 1.09 eV, which makes the least direct gap 1.84 eV, as in HSE06. The band gap in HSE06 is 1.76 eV, and without phonons nothing is absorbed between the two.", "The transition across r²SCAN's least direct gap is forbidden or nearly so: its Kane energy 2|p|²/m is under 0.01 eV. No transition at that point up to 3.0 eV higher has a mean Kane energy of 1 eV.", "Some polarisation reaches 1 per μm at 1.90 eV, and at 2.17 eV all of them do, a spread of 0.27 eV. By axis, it is first reached at 2.17 eV along a, 1.90 eV along b and 1.98 eV along c.", "Up to 9 eV, the mean ε₂, smoothed by 0.1 eV, has peaks of 12 at 2.1 eV, 5.2 at 3.0 eV, 1.7 at 4.2 eV and 2.8 at 6.4 eV.", "Light of 589 nm lies above the direct gap, so the index there is the real part of a complex one, which we haven't tested and which can change fast with the wavelength. The mean index doesn't rise from 656 nm to 486, where it is 3.14 and 1.72, so it has no Abbe number.", "The mean indices, the absorption, its onsets and the efficiency are from n and k averaged over the three principal polarisations, whose permittivities are the eigenvalues of the complex tensor. The electronic permittivity is the mean of those eigenvalues in the static limit, and so needn't be the mean index squared. At 589 nm the three polarisations have indices of 1.89, 1.98 and 3.72, and coefficients 4πk/λ of 2.3, 0.40 and 115 per μm. Where the polarisations differ much, a real film or powder can be far from their mean, depending on its grains' size and orientation. Strong transitions at lower photon energies push at least one polarisation's ε₁ near or below zero there. Local fields and those transitions' lifetimes would move and weaken that resonance, so the values at this wavelength are only rough.", "Sunlight (AM1.5G) offers 20.8 mA/cm² above the band gap of 1.76 eV, of which a film 500 nm thick on a mirror, with no reflection at its front, absorbs 16.8 by direct transitions. With only the radiative loss of a perfect absorber with that gap, a film's efficiency would be 22.5%. That is as uncertain as the absorption near the edge.", "The shift exceeds the gap that it corrects, so the strength of the absorption near the edge is uncertain. Where that absorption is strong, the index is uncertain too, even at long wavelengths. In a magnet one shift for all transitions is crude, and those within an ion's own shell, which colour many such crystals, are missing.", "The remaining notes are on the crystal's structure and ground state.", "Another structure of this formula, one from Alexandria in space group P2_1/c, lies 59 meV per atom below the crystal.", "Without a U, the gap in r²SCAN of a compound with moments on an open d shell can be several times too narrow."]}, "run_times": {"this_property": ["HSE06 single point with band energies (20 atoms, 3×3×3 k-mesh, bands at 7 k-points, spin-polarised): 48 s on 16 vCPUs (AMD EPYC).", "r²SCAN single point with independent-particle optics (20 atoms, 144 k-points, 36-point k-mesh for the optics, 191 bands, k·p interpolation between the k-points, spin-polarised): 54 s on 16 vCPUs (AMD EPYC).", "r²SCAN single point with independent-particle optics (20 atoms, 144 k-points, 1 k-point for the optics, 37 empty bands, spin-polarised): 35 s on 16 vCPUs (AMD EPYC).", "Together these used 37 vCPU-minutes."]}}